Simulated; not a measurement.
{"formula": "Rb2SnBr5Cl", "space_group": "I4mm", "property": "refractive index and optical absorption", "method": {"name": "r²SCAN+rVV10 by independent particles, moved to HSE06's gap, without excitons, local fields, phonons or spin–orbit coupling", "program": "dft", "known_error": "In our tests on 54 crystals with direct gaps over 1.2 eV, it missed the refractive index measured below the gap by 3% on average, while Abbe numbers were about a quarter too high, and absorption near the edge was often only half the measured."}, "notes": ["The onsets share the error of HSE06's gap. In our tests on 31 oxides and halides of Zn, Cd, Ga, In, Ge, Sn or Sb, HSE06's gap was nearly always narrower than the measured one, by 0.55 eV on average.", "The remaining notes are on the crystal's structure and ground state.", "The gap of a halide in r²SCAN+rVV10 is typically 25 to 35% too narrow, by our tests."], "caution": "Some of these results are doubtful; see the notes after them.", "values": {"refractive_index_at_long_wavelengths": 1.86, "electronic_permittivity": 3.46, "refractive_index_at_589_nm": 1.93, "refractive_index_at_589_nm_by_polarisation": {"across c": 1.94, "along c": 1.9}, "birefringence_at_long_wavelengths": 0.024, "birefringence_at_589_nm": 0.031, "abbe_number": null, "onset_of_direct_absorption_at_1_per_μm_eV": 2.91, "onset_above_band_gap_eV": 0.56, "onset_of_direct_absorption_at_10_per_μm_eV": 3.74, "direct_absorption_at_589_nm_per_μm": 0, "efficiency_of_an_ideal_solar_cell_0.5_μm_thick_by_direct_absorption_percent": 6.1}, "structure": {"cell": {"a": 7.458, "c": 10.429}, "sites": [["Rb", "4b", 0, 0.5, 0], ["Sn", "2a", 0, 0, 0.2489], ["Br", "2a", 0, 0, 0.4992], ["Br", "8c", 0.2476, 0.2476, 0.2498], ["Cl", "2a", 0, 0, 0.0133]], "relaxed_in": "r²SCAN+rVV10", "starting_structure": "a calculated one from the Alexandria database"}, "ground_state": {"method": "r²SCAN+rVV10", "program": "dft", "energy_above_hull_meV_per_atom": 3, "magnetic_order": "none"}, "notes_on_the_results": {"notes": ["Every transition is moved up by 0.69 eV, which makes the least direct gap 2.35 eV, as in HSE06. That is also its band gap.", "The transition across r²SCAN+rVV10's least direct gap, at Γ, is forbidden or nearly so: its Kane energy 2|p|²/m is under 0.01 eV. The first transition at that point whose mean Kane energy is 1 eV or more lies 0.59 eV higher.", "Direct absorption that is under 1 per μm, but can still matter in a thick piece, begins at the least direct gap of 2.35 eV.", "The polarisations' onsets lie close together: their spread, from where one reaches 1 per μm to where all do, is 0.07 eV.", "Up to 9 eV, the mean ε₂, smoothed by 0.1 eV, has peaks of 1.1 at 3.9 eV and 4.4 at 6.8 eV.", "The mean index rises by 0.0665 from 656 to 486 nm, for an Abbe number of 13.9, which doesn't count, since the crystal absorbs at or near those wavelengths.", "Sunlight (AM1.5G) offers 8.1 mA/cm² above the band gap of 2.35 eV, of which a film 500 nm thick on a mirror, with no reflection at its front, absorbs 3.3. With only the radiative loss of a perfect absorber with that gap, a film's efficiency would be 6.1%.", "Spin–orbit coupling, which is left out, narrows the least direct gap by 0.08 eV, and may move the onsets by as much."]}, "run_times": {"this_property": ["HSE06 single point with band energies (9 atoms, 3×3×3 k-mesh, bands at 4 k-points): 14 s on 16 vCPUs (AMD EPYC).", "r²SCAN+rVV10 single point with independent-particle optics (9 atoms, 75 k-points, 88 bands, k·p interpolation between the k-points): 31 s on 4 vCPUs (Intel Xeon).", "r²SCAN+rVV10 single point with independent-particle optics (9 atoms, 75 k-points, 1 k-point for the optics, 18 empty bands): 20 s on 4 vCPUs (Intel Xeon).", "Together these used 7.1 vCPU-minutes."]}}